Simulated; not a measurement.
{"formula": "CsAg2Sc3Te6", "space_group": "C2/m", "property": "Bader charges", "method": {"name": "r²SCAN+rVV10, with Bader's analysis of the density", "program": "our DFT code", "known_error": "In our tests on over 100 crystals, our DFT code's and VASP's mean charges of an element differed by 0.01 e in the median, and by about 0.3 e at most, in perchlorates, where our DFT code's match a calculation with all the electrons."}, "notes": ["Sites are numbered by element in the order of the structure's list, and are given only where an element's atoms differ by 0.05 e or more.", "A Bader charge is not an oxidation state: in a salt it's usually smaller, and in an alloy it also counts how the atoms share the space.", "Our own script averages the atoms' charges, and gives any maximum of the density on a bond between two like atoms of a non-metal or metalloid to those atoms.", "The values leave out spin–orbit coupling.", "The remaining notes are on the crystal's structure and ground state.", "r²SCAN+rVV10 puts Cu's and Ag's filled d levels too high, so such a compound's gap is typically 0.6 to 1.1 eV too narrow, and can close.", "With spin–orbit coupling a gap in r²SCAN+rVV10 is usually too narrow, so it needn't be nearer the real one than the gap without."], "structure": {"cell": {"a": 17.69, "b": 4.208, "c": 10.724, "beta": 111.07}, "sites": [["Cs", "2a", 0, 0, 0], ["Ag", "4i", 0.2887, 0, 0.0856], ["Sc", "2c", 0, 0, 0.5], ["Sc", "4i", 0.2879, 0, 0.363], ["Te", "4i", 0.1456, 0, 0.4397], ["Te", "4i", 0.3008, 0, 0.833], ["Te", "4i", 0.4367, 0, 0.2986]], "relaxed_in": "r²SCAN+rVV10", "starting_structure": "a calculated one, made by putting other elements into a structure from the Materials Project or the Crystallography Open Database and relaxing it with the learned potential PET-OMat"}, "values": {"mean_charges_e": {"Cs": 0.81, "Ag": 0.07, "Sc": 1.69, "Te": -1.0}, "charges_of_unlike_sites_e": {"Te1": -1.16, "Te2": -0.81, "Te3": -1.04}, "mean_basin_volumes_Å3": {"Cs": 41.6, "Ag": 21.9, "Sc": 11.7, "Te": 42.0}}, "ground_state": {"method": "r²SCAN+rVV10", "program": "our DFT code", "energy_above_hull_meV_per_atom": 6, "magnetic_order": "none"}, "run_times": {"this_property": ["Our DFT code, r²SCAN+rVV10 single point with Bader charges (12 atoms, 108 k-points): 26 s on 16 vCPUs (Intel Xeon)."]}}